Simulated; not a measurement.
{"formula": "C12H15ClN4O7", "space_group": "P-1", "property": "spin–orbit splittings at the band edges", "method": {"name": "r²SCAN with spin–orbit coupling", "program": "dft", "known_error": "In our tests on 11 semiconductors with no atom heavier than tellurium, r²SCAN's split-off energies were typically 5% under the measured ones (in Carrier and Wei, arXiv:cond-mat/0403409), while its gaps are usually too narrow, and its spin splittings have had only one test against measurement (Sakano et al., arXiv:1205.3005)."}, "notes": ["The bands, and so the gap, were made self-consistent with spin–orbit coupling, with no atom moved.", "The crystal has an inversion, which with time reversal keeps every level twofold, so no band's spins are split.", "Coordinates of k are in the reciprocal axes of the conventional cell."], "caution": "The crystal's structure or ground state is in some doubt; see the notes after the results.", "structure": {"cell": {"a": 7.246, "b": 9.619, "c": 10.401, "alpha": 92.64, "beta": 92.53, "gamma": 94.96}, "sites": [["C", "2i", 0.0006, 0.3213, 0.2933], ["C", "2i", 0.0604, 0.4545, 0.3431], ["C", "2i", 0.1745, 0.7014, 0.767], ["C", "2i", 0.2061, 0.4576, 0.7263], ["C", "2i", 0.2369, 0.8499, 0.809], ["C", "2i", 0.2373, 0.0325, 0.9785], ["C", "2i", 0.2477, 0.4789, 0.41], ["C", "2i", 0.2814, 0.5883, 0.7785], ["C", "2i", 0.3112, 0.333, 0.7363], ["C", "2i", 0.4291, 0.5275, 0.1436], ["C", "2i", 0.4677, 0.6033, 0.8434], ["C", "2i", 0.4865, 0.3461, 0.7996], ["H", "2i", 0.0782, 0.6222, 0.0673], ["H", "2i", 0.0892, 0.2367, 0.3009], ["H", "2i", 0.1158, 0.3718, 1.005], ["H", "2i", 0.1044, 0.2116, 0.6374], ["H", "2i", 0.1173, 0.8186, 0.9766], ["H", "2i", 0.1767, 0.8891, 0.5551], ["H", "2i", 0.1598, 0.1077, 0.9284], ["H", "2i", 0.2009, 0.9477, 0.4221], ["H", "2i", 0.2047, 0.0364, 0.0797], ["H", "2i", 0.2201, 0.6889, 0.4426], ["H", "2i", 0.2901, 0.1228, 0.696], ["H", "2i", 0.3261, 0.188, 0.3833], ["H", "2i", 0.3846, 0.0628, 0.9717], ["H", "2i", 0.4283, 0.6236, 0.5011], ["H", "2i", 0.4448, 0.0809, 0.3208], ["O", "2i", 0.0183, 0.3165, 0.9529], ["O", "2i", 0.1364, 0.8702, 0.4653], ["O", "2i", 0.2736, 0.5139, 0.0856], ["O", "2i", 0.3115, 0.9267, 0.7285], ["O", "2i", 0.3222, 0.0905, 0.3528], ["O", "2i", 0.3461, 0.379, 0.419], ["O", "2i", 0.4586, 0.2846, 0.115], ["N", "2i", 0.0407, 0.4367, 0.6656], ["N", "2i", 0.1909, 0.8913, 0.9246], ["N", "2i", 0.2325, 0.2146, 0.6832], ["N", "2i", 0.2992, 0.6071, 0.4563], ["Cl", "2i", 0.3877, 0.7977, 0.198]], "relaxed_in": "r²SCAN+rVV10", "starting_structure": "a measured one from the Crystallography Open Database"}, "values": {"r²SCAN_gap_without_the_coupling_eV": 1.57, "r²SCAN_gap_with_the_coupling_eV": 1.58, "valence_top_at": "zone-boundary point k = (0.5, 0, 0)", "conduction_bottom_at": "zone-boundary point k = (0.5, 0, 0)", "valence_spin_splitting_meV": 0, "valence_spin_splitting_coefficient_α_eV_Å": 0, "conduction_spin_splitting_meV": 0, "conduction_spin_splitting_coefficient_α_eV_Å": 0}, "ground_state": {"method": "r²SCAN+rVV10", "program": "dft", "energy_above_hull_meV_per_atom": 197, "magnetic_order": "none"}, "notes_on_the_results": {"notes": ["Without the coupling, neither edge is a threefold level that lies clear of the other bands, so no split-off energy is given.", "The remaining notes are on the crystal's structure and ground state.", "In our tests on crystals of molecules, so narrow a gap in r²SCAN+rVV10 was typically 25 to 40% narrower than HSE06's, which may itself be too narrow."]}, "run_times": {"this_property": ["r²SCAN single point, 2 runs (78 atoms): 9 s (18 k-points) and 47 s (60 k-points) on 16 vCPUs.", "r²SCAN single point with band energies, 2 runs (78 atoms, 18 k-points): 20 s (bands at 55 k-points) and 58 s (bands at 66 k-points) on 16 vCPUs.", "r²SCAN+SOC single point with band energies (78 atoms, 18 k-points, with a search for the band edges over many further k-points): 69 s on 16 vCPUs (Intel Xeon).", "Together these used 54 vCPU-minutes."]}}